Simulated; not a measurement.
{"formula": "Fe2Ni7", "space_group": "P-31m", "property": "orbital make-up of the electronic states", "method": {"name": "r²SCAN, with Löwdin's projections of the states", "program": "our DFT code", "known_error": "In our tests on 61 crystals, our DFT code and VASP agreed within 0.05 eV on a centre and 1 point on a share nine times in ten, but another choice of orbitals often changes a share by 10 to 60% of itself, and typically moves a centre by 0.1 eV, or by 0.3 for an early metal's d and 0.7 for a metal's p."}, "notes": ["Our DFT code projects the states on free atoms' orbitals, made orthogonal by Löwdin's method, and our own script averages over energy, so counts and shares are approximate.", "A shell's centre is the mean energy of the middle 80% of its filled states, over all its element's atoms, and its marks are the means around their 10% and 90% points. Its count includes its share of the bonds, so a formally empty shell has one too.", "Energies are from the Fermi level, and states are counted down to −12 eV. A shell may have gaps between its marks, so its centre is a mean and needn't be a level. Weight in a distant band can pull a mark far out, and the centre too.", "Densities of states are of both spins, and are converged to about 5%, except beside narrow peaks and in dips. Those at the Fermi level are averaged over about 0.1 eV, so beside a steep edge they take in its tail.", "The rest of the states lies in shells that aren't named, such as most elements' outer s, or in no orbital, as between the atoms. Most metals' empty p shells aren't projected on, so their neighbours' counts and shares take in part of that weight.", "The remaining notes are on the crystal's structure and ground state.", "r²SCAN puts the magnetic metals Cr, Fe and Co too low in energy beside many of their compounds, so one that has been made can seem unstable, most of all where that element is among its competing phases.", "r²SCAN can give a metal moments that are too large, or that the real one lacks, and can choose the wrong order."], "values": {"filled_shells": {"Fe 3d": {"electrons_per_atom": 6.7, "centre_eV": -3.27, "lower_mark_eV": -5.3, "upper_mark_eV": -1.0}, "Ni 3d": {"electrons_per_atom": 8.8, "centre_eV": -2.32, "lower_mark_eV": -4.3, "upper_mark_eV": -0.8}}, "states_at_the_fermi_level_per_eV_per_atom": 0.78, "mean_states_per_eV_per_atom_in_ranges_from_the_fermi_level": {"−1.5 to 0 eV": 1.61, "−0.3 to 0 eV": 0.96, "0 to 0.3 eV": 0.77, "0 to 1.5 eV": 0.77}, "shares_at_the_fermi_level_percent": {"Ni 3d": 72, "Fe 3d": 16, "the rest": 12}, "states_at_the_fermi_level_per_eV_per_atom_of_its_element": {"Fe 3d": 0.58, "Ni 3d": 0.72}}, "structure": {"cell": {"a": 4.307, "c": 6.06}, "sites": [["Fe", "2c", "1/3", "2/3", 0], ["Ni", "1a", 0, 0, 0], ["Ni", "6k", 0.3368, 0, 0.332]], "relaxed_in": "r²SCAN", "starting_structure": "a calculated one from the Alexandria database"}, "ground_state": {"method": "r²SCAN", "program": "our DFT code", "energy_above_hull_meV_per_atom": 79, "magnetic_order": "ferromagnetic"}, "notes_on_the_results": {"notes": ["Within 1.5 eV of the Fermi level the density of states, per eV and atom and averaged over about 0.1 eV, is highest (3.04) at −1.20 eV. Within 1.5 eV of the Fermi level it is lowest (0.42) at +1.45 eV."]}, "run_times": {"this_property": ["Our DFT code, r²SCAN single point with density of states (9 atoms, 600 k-points, 3,564-point k-mesh for the density of states, spin-polarised): 55 s on 16 vCPUs (AMD EPYC)."]}}